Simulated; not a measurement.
{"material": "amorphous Ti₀.₇Hf₀.₃O₂ on Ge", "family": "amorphous insulators on silicon, germanium and other cubic channels", "design": {"channel": "Ge", "host": "Ti", "guest": "Hf", "share": 0.3, "nitrogen": 0}, "what": "one periodic stack of amorphous Ti₀.₇Hf₀.₃O₂ and Ge(001), with two interfaces", "formula": "Hf13Ti30Ge88O102", "method": "A stack is periodic, with two abrupt interfaces on Ge(001), and has no native oxide, interlayer, hydrogen or fixed charge. The insulator has just enough extra anions to take the electrons of the faces' cut bonds. The insulator was melted and quenched between the faces by the learned potential PET-MAD, with every mass set to 25 u, under restraints that keep the channel whole, its back bonds free of anions, the anions apart and the film unpolarised. Then r²SCAN relaxed it for up to about eight steps at one k-point, with the channel's inner planes held, and lined up the two sides by the potentials at their atoms. The insulator's edges are medians over 6 cells of the glass alone, which PET-MAD quenched and r²SCAN relaxed. They are from PBE0 with 1/ε∞ of exact exchange, in one snapshot of PET-MAD's zero-point and 300 K vibrations. The channel's edges are HSE06's at r²SCAN's lattice, with the valence edge raised as spin–orbit coupling raises r²SCAN's. The code is our DFT code, but for the channel's lattice and spin–orbit shift and the glass's ε∞, which are VASP's.", "check_against_measurements": {"summary": "This method failed its check, against internal photoemission from one group on 12 channels and photoemission from seven groups on silicon. Between channels, a change in the insulator's conduction edge over the channel's valence edge was 0.68 eV off (root mean square), where 0.5 was allowed and predicting no change gives 0.70. A change of insulator was 0.69 eV off for electrons, against 0.64, and 0.87 for holes, against 0.92. Without silica, both were about twice as far off as predicting no change. Against internal photoemission, the conduction edges of insulators other than silica lay 0.5 eV too low on silicon, on average, and 0.5 eV too high on germanium. Barriers for holes were 0.7 eV too high on average, and Al₂O₃'s and HfO₂'s on silicon 0.9 to 2.3 eV too high. Nine of the alloy channels weren't compared, SiGe among them. The channel's gap, which the barrier for electrons subtracts, is unchecked, as are the density, the permittivity and the bonds.", "properties": {}}, "caveats": ["The potential feels no long-range field, and it sets where the ions near the interface end up, and so the interface's dipole. Melting eight pairs again in r²SCAN moved their mean barriers by up to 0.7 eV, and the standard errors leave that out.", "A stack has a gap if r²SCAN gives it over 0.3 eV at its one k-point. The others are averaged in, and the mean is unsound if they are the majority.", "By our own rule, a cell is partly crystallised if its cations' strongest Bragg peak is over half a perfect crystal's. Glassy ones have 0.15 to 0.4 of it, and some lie between.", "The hybrid's gaps of these glasses can miss those of real films by about 2 eV either way. Silica's is 9.9 eV against a measured 8.9 (Afanas'ev and Stesmans, 2000)."], "this_stack": {"electron_barrier_ev": 1.432, "hole_barrier_ev": 2.866, "r2scan_gap_at_one_k_point_ev": 0.797}, "mean_of_all_stacks": {"electron_barrier_ev": 1.315, "hole_barrier_ev": 2.983, "percent_with_a_gap": 90.0}, "partly_crystallised": false, "strongest_bragg_peak_of_the_cations": 0.217, "mean_atom_of_the_channel_faces": {"bonds_to_insulator_anions": 2.188, "bonds_to_insulator_cations": 0.0, "bonds_along_the_face": 0.0, "share_with_under_four_bonds": 0.0}, "largest_force_left_ev_angstrom": 0.083, "quench_ps": 13.8, "structure_from_learned_potential": {"lattice_angstrom": [[11.361, 0.0, 0.0], [0.0, 11.361, 0.0], [0.0, 0.0, 34.09]], "sites_fractional": [["Ge", 0.9887, 0.021, 0.4167], ["Ge", 0.208, 0.2241, 0.422], ["Ge", 0.9787, 0.4627, 0.4149], ["Ge", 0.2719, 0.7558, 0.4129], ["Ge", 0.4936, 0.9509, 0.426], ["Ge", 0.7686, 0.2576, 0.4118], ["Ge", 0.4907, 0.515, 0.4152], ["Ge", 0.7168, 0.7064, 0.4271], ["Ge", 0.1252, 0.365, 0.3722], ["Ge", 0.376, 0.1121, 0.3861], ["Ge", 0.1192, 0.8773, 0.3804], ["Ge", 0.3775, 0.6284, 0.3684], ["Ge", 0.6184, 0.3758, 0.3779], ["Ge", 0.8733, 0.1254, 0.3682], ["Ge", 0.6287, 0.8587, 0.3786], ["Ge", 0.865, 0.6181, 0.3804], ["Ge", 0.9999, 0.249, 0.3301], ["Ge", 0.2486, 0.9997, 0.3374], ["Ge", 0.9961, 0.7474, 0.3377], ["Ge", 0.2478, 0.4975, 0.3326], ["Ge", 0.494, 0.2435, 0.3381], ["Ge", 0.744, 0.9922, 0.3342], ["Ge", 0.5053, 0.7524, 0.3316], ["Ge", 0.7452, 0.4975, 0.3348], ["Ge", 0.125, 0.125, 0.2916], ["Ge", 0.375, 0.375, 0.2916], ["Ge", 0.125, 0.625, 0.2916], ["Ge", 0.375, 0.875, 0.2916], ["Ge", 0.625, 0.125, 0.2916], ["Ge", 0.875, 0.375, 0.2916], ["Ge", 0.625, 0.625, 0.2916], ["Ge", 0.875, 0.875, 0.2916], ["Ge", 0.0, 0.0, 0.2499], ["Ge", 0.25, 0.25, 0.2499], ["Ge", 0.0, 0.5, 0.2499], ["Ge", 0.25, 0.75, 0.2499], ["Ge", 0.5, 0.0, 0.2499], ["Ge", 0.75, 0.25, 0.2499], ["Ge", 0.5, 0.5, 0.2499], ["Ge", 0.75, 0.75, 0.2499], ["Ge", 0.125, 0.375, 0.2083], ["Ge", 0.375, 0.125, 0.2083], ["Ge", 0.125, 0.875, 0.2083], ["Ge", 0.375, 0.625, 0.2083], ["Ge", 0.625, 0.375, 0.2083], ["Ge", 0.875, 0.125, 0.2083], ["Ge", 0.625, 0.875, 0.2083], ["Ge", 0.875, 0.625, 0.2083], ["Ge", 0.0, 0.25, 0.1666], ["Ge", 0.25, 0.0, 0.1666], ["Ge", 0.0, 0.75, 0.1666], ["Ge", 0.25, 0.5, 0.1666], ["Ge", 0.5, 0.25, 0.1666], ["Ge", 0.75, 0.0, 0.1666], ["Ge", 0.5, 0.75, 0.1666], ["Ge", 0.75, 0.5, 0.1666], ["Ge", 0.125, 0.125, 0.125], ["Ge", 0.375, 0.375, 0.125], ["Ge", 0.125, 0.625, 0.125], ["Ge", 0.375, 0.875, 0.125], ["Ge", 0.625, 0.125, 0.125], ["Ge", 0.875, 0.375, 0.125], ["Ge", 0.625, 0.625, 0.125], ["Ge", 0.875, 0.875, 0.125], ["Ge", 0.004, 0.0004, 0.0802], ["Ge", 0.2528, 0.2495, 0.0811], ["Ge", 0.0079, 0.4936, 0.0845], ["Ge", 0.2522, 0.7528, 0.0809], ["Ge", 0.4996, 0.997, 0.0809], ["Ge", 0.7544, 0.2465, 0.0827], ["Ge", 0.5022, 0.4998, 0.0821], ["Ge", 0.749, 0.7502, 0.0838], ["Ge", 0.1323, 0.3793, 0.0391], ["Ge", 0.3798, 0.1289, 0.0377], ["Ge", 0.1377, 0.887, 0.0357], ["Ge", 0.3729, 0.621, 0.0403], ["Ge", 0.6426, 0.3826, 0.0414], ["Ge", 0.8728, 0.1199, 0.038], ["Ge", 0.6132, 0.855, 0.0396], ["Ge", 0.8907, 0.6306, 0.0478], ["Ge", 0.9853, 0.2703, 0.9991], ["Ge", 0.2758, 0.0025, 0.9874], ["Ge", 0.9965, 0.7599, 0.0013], ["Ge", 0.2233, 0.5289, 0.992], ["Ge", 0.5344, 0.2383, 0.0017], ["Ge", 0.7539, 0.967, 0.9997], ["Ge", 0.5256, 0.6983, 0.9879], ["Ge", 0.7894, 0.5028, 0.0018], ["O", 0.4897, 0.6552, 0.8598], ["O", 0.9203, 0.8946, 0.9027], ["O", 0.2364, 0.7142, 0.5751], ["Ti", 0.2079, 0.6059, 0.803], ["O", 0.6797, 0.7428, 0.6773], ["Hf", 0.7463, 0.0387, 0.4828], ["O", 0.4832, 0.7859, 0.607], ["Ti", 0.7594, 0.7665, 0.7737], ["O", 0.001, 0.9828, 0.7448], ["O", 0.8566, 0.7176, 0.7269], ["Ti", 0.7218, 0.1836, 0.8263], ["O", 0.3774, 0.8476, 0.4386], ["Ti", 0.4462, 0.5111, 0.848], ["O", 0.8702, 0.1139, 0.5947], ["O", 0.5722, 0.8451, 0.8026], ["O", 0.9065, 0.1759, 0.4994], ["O", 0.231, 0.087, 0.9443], ["Hf", 0.7427, 0.3207, 0.7257], ["O", 0.6401, 0.7452, 0.9521], ["O", 0.4031, 0.4316, 0.8931], ["O", 0.4356, 0.5545, 0.7042], ["O", 0.437, 0.6874, 0.9409], ["O", 0.8266, 0.4589, 0.7588], ["O", 0.0043, 0.2217, 0.9487], ["Ti", 0.4888, 0.4641, 0.9427], ["Ti", 0.891, 0.99, 0.8655], ["Hf", 0.5249, 0.1606, 0.7615], ["Hf", 0.2197, 0.4595, 0.9005], ["Ti", 0.2952, 0.66, 0.7134], ["Hf", 0.6426, 0.7259, 0.615], ["O", 0.9585, 0.1368, 0.8831], ["O", 0.2457, 0.9087, 0.6208], ["Ti", 0.4215, 0.4508, 0.7487], ["O", 0.5939, 0.962, 0.4657], ["O", 0.0507, 0.5393, 0.7973], ["O", 0.3797, 0.4652, 0.4476], ["O", 0.0802, 0.1372, 0.4387], ["Ti", 0.8938, 0.9874, 0.7815], ["Hf", 0.815, 0.7719, 0.9323], ["O", 0.0092, 0.9083, 0.6016], ["O", 0.8788, 0.5177, 0.6187], ["O", 0.4949, 0.1014, 0.9082], ["O", 0.2939, 0.7374, 0.811], ["O", 0.2058, 0.9127, 0.7776], ["O", 0.8807, 0.9734, 0.4495], ["O", 0.7257, 0.9573, 0.947], ["O", 0.1772, 0.287, 0.8932], ["O", 0.3202, 0.4623, 0.9571], ["O", 0.6787, 0.2912, 0.7864], ["O", 0.1291, 0.7016, 0.7376], ["Ti", 0.1213, 0.1515, 0.907], ["Ti", 0.9212, 0.1538, 0.6512], ["O", 0.5915, 0.4224, 0.8437], ["Hf", 0.3967, 0.8775, 0.7828], ["Ti", 0.9502, 0.4196, 0.584], ["Hf", 0.6155, 0.5792, 0.6928], ["O", 0.554, 0.5415, 0.9865], ["O", 0.0017, 0.847, 0.6794], ["O", 0.0476, 0.4683, 0.4618], ["O", 0.7278, 0.698, 0.5624], ["Hf", 0.1757, 0.8854, 0.837], ["O", 0.7627, 0.2848, 0.8663], ["Ti", 0.5597, 0.7364, 0.9006], ["Ti", 0.8311, 0.2028, 0.5479], ["O", 0.7038, 0.1266, 0.5321], ["Hf", 0.6703, 0.4863, 0.7917], ["O", 0.8631, 0.4183, 0.9109], ["O", 0.1945, 0.3089, 0.4665], ["O", 0.2066, 0.6391, 0.4399], ["O", 0.2039, 0.9295, 0.6952], ["O", 0.2366, 0.8523, 0.8951], ["Ti", 0.6386, 0.0886, 0.9299], ["Ti", 0.635, 0.9187, 0.8441], ["O", 0.0815, 0.5166, 0.5803], ["O", 0.8391, 0.0345, 0.6708], ["O", 0.967, 0.3175, 0.6249], ["O", 0.595, 0.0869, 0.814], ["O", 0.7877, 0.5263, 0.8373], ["O", 0.7015, 0.7889, 0.8802], ["Ti", 0.1189, 0.8721, 0.7326], ["O", 0.0893, 0.7223, 0.8381], ["Ti", 0.2257, 0.4979, 0.4665], ["Hf", 0.8267, 0.8595, 0.6867], ["O", 0.9955, 0.7096, 0.9514], ["O", 0.4813, 0.5173, 0.7925], ["Ti", 0.9691, 0.6195, 0.8435], ["O", 0.5973, 0.609, 0.4382], ["Ti", 0.111, 0.9397, 0.6486], ["O", 0.2222, 0.5494, 0.5141], ["O", 0.8887, 0.3411, 0.4352], ["O", 0.7495, 0.2079, 0.9381], ["Ti", 0.3226, 0.772, 0.6161], ["Ti", 0.9661, 0.5479, 0.9285], ["Hf", 0.9598, 0.5868, 0.7479], ["O", 0.4397, 0.0177, 0.7523], ["O", 0.7277, 0.051, 0.8731], ["O", 0.7464, 0.4533, 0.6828], ["O", 0.7787, 0.9125, 0.7454], ["O", 0.4104, 0.2931, 0.7553], ["O", 0.6601, 0.6468, 0.7617], ["O", 0.1859, 0.0531, 0.8706], ["O", 0.8502, 0.1313, 0.8003], ["Ti", 0.8721, 0.2555, 0.9122], ["Ti", 0.8288, 0.7463, 0.5255], ["O", 0.7777, 0.858, 0.6237], ["Ti", 0.0212, 0.2958, 0.485], ["O", 0.508, 0.8836, 0.8861], ["O", 0.246, 0.6325, 0.9018], ["O", 0.9941, 0.5058, 0.6973], ["O", 0.5968, 0.4347, 0.7348], ["Ti", 0.7222, 0.4508, 0.8783], ["O", 0.9799, 0.6931, 0.5317], ["O", 0.5923, 0.5745, 0.6366], ["O", 0.3585, 0.9067, 0.9561], ["O", 0.5198, 0.3156, 0.9562], ["O", 0.0494, 0.5128, 0.8789], ["O", 0.0657, 0.0948, 0.652], ["O", 0.2751, 0.5015, 0.8376], ["O", 0.0321, 0.3393, 0.5319], ["O", 0.7048, 0.1696, 0.4473], ["O", 0.2753, 0.5347, 0.7555], ["O", 0.3526, 0.9545, 0.8362], ["Ti", 0.1254, 0.6313, 0.5497], ["O", 0.6362, 0.184, 0.7188], ["O", 0.8132, 0.59, 0.9584], ["O", 0.8966, 0.3948, 0.9871], ["O", 0.2097, 0.686, 0.9804], ["O", 0.2845, 0.6904, 0.661], ["O", 0.8168, 0.355, 0.5583], ["O", 0.8908, 0.6576, 0.8906], ["Ti", 0.9004, 0.4312, 0.6635], ["Hf", 0.354, 0.9929, 0.8965], ["O", 0.601, 0.1051, 0.9842], ["O", 0.378, 0.771, 0.7347], ["O", 0.8295, 0.9102, 0.5358], ["O", 0.7739, 0.7348, 0.474], ["O", 0.0036, 0.9552, 0.8253], ["O", 0.8822, 0.6936, 0.798], ["O", 0.8635, 0.8462, 0.9884], ["Ti", 0.2782, 0.7429, 0.9344], ["O", 0.8778, 0.2708, 0.6903], ["Ti", 0.8676, 0.9457, 0.5894], ["O", 0.1047, 0.4893, 0.951], ["O", 0.7889, 0.9012, 0.8206], ["O", 0.6176, 0.5264, 0.9109]]}, "structure_after_r2scan": {"lattice_angstrom": [[11.361, 0.0, 0.0], [0.0, 11.361, 0.0], [0.0, 0.0, 34.09]], "sites_fractional": [["Ge", 0.9916, 0.0298, 0.416], ["Ge", 0.2102, 0.2325, 0.4212], ["Ge", 0.9817, 0.4708, 0.4133], ["Ge", 0.2742, 0.7656, 0.4124], ["Ge", 0.4937, 0.9582, 0.4255], ["Ge", 0.7705, 0.2673, 0.4107], ["Ge", 0.494, 0.5246, 0.4153], ["Ge", 0.7174, 0.7151, 0.4256], ["Ge", 0.1271, 0.3711, 0.3719], ["Ge", 0.3771, 0.1174, 0.3866], ["Ge", 0.1198, 0.8834, 0.3805], ["Ge", 0.3793, 0.636, 0.3686], ["Ge", 0.6181, 0.3826, 0.3779], ["Ge", 0.8747, 0.1323, 0.3681], ["Ge", 0.628, 0.8663, 0.3786], ["Ge", 0.8656, 0.6238, 0.3803], ["Ge", 0.0031, 0.2528, 0.3296], ["Ge", 0.2504, 0.0028, 0.3371], ["Ge", 0.9983, 0.7507, 0.3371], ["Ge", 0.2517, 0.5018, 0.3322], ["Ge", 0.4962, 0.2467, 0.3376], ["Ge", 0.7466, 0.9957, 0.3336], ["Ge", 0.5089, 0.7562, 0.3309], ["Ge", 0.7471, 0.5005, 0.3344], ["Ge", 0.125, 0.125, 0.2916], ["Ge", 0.375, 0.375, 0.2916], ["Ge", 0.125, 0.625, 0.2916], ["Ge", 0.375, 0.875, 0.2916], ["Ge", 0.625, 0.125, 0.2916], ["Ge", 0.875, 0.375, 0.2916], ["Ge", 0.625, 0.625, 0.2916], ["Ge", 0.875, 0.875, 0.2916], ["Ge", 0.0, 0.0, 0.2499], ["Ge", 0.25, 0.25, 0.2499], ["Ge", 0.0, 0.5, 0.2499], ["Ge", 0.25, 0.75, 0.2499], ["Ge", 0.5, 0.0, 0.2499], ["Ge", 0.75, 0.25, 0.2499], ["Ge", 0.5, 0.5, 0.2499], ["Ge", 0.75, 0.75, 0.2499], ["Ge", 0.125, 0.375, 0.2083], ["Ge", 0.375, 0.125, 0.2083], ["Ge", 0.125, 0.875, 0.2083], ["Ge", 0.375, 0.625, 0.2083], ["Ge", 0.625, 0.375, 0.2083], ["Ge", 0.875, 0.125, 0.2083], ["Ge", 0.625, 0.875, 0.2083], ["Ge", 0.875, 0.625, 0.2083], ["Ge", 0.0, 0.25, 0.1666], ["Ge", 0.25, 0.0, 0.1666], ["Ge", 0.0, 0.75, 0.1666], ["Ge", 0.25, 0.5, 0.1666], ["Ge", 0.5, 0.25, 0.1666], ["Ge", 0.75, 0.0, 0.1666], ["Ge", 0.5, 0.75, 0.1666], ["Ge", 0.75, 0.5, 0.1666], ["Ge", 0.125, 0.125, 0.125], ["Ge", 0.375, 0.375, 0.125], ["Ge", 0.125, 0.625, 0.125], ["Ge", 0.375, 0.875, 0.125], ["Ge", 0.625, 0.125, 0.125], ["Ge", 0.875, 0.375, 0.125], ["Ge", 0.625, 0.625, 0.125], ["Ge", 0.875, 0.875, 0.125], ["Ge", 0.9998, 0.0016, 0.0815], ["Ge", 0.2487, 0.2524, 0.0814], ["Ge", 0.0059, 0.4952, 0.0847], ["Ge", 0.2504, 0.7537, 0.0806], ["Ge", 0.4989, 0.9945, 0.0816], ["Ge", 0.7509, 0.2492, 0.0832], ["Ge", 0.4983, 0.5016, 0.0821], ["Ge", 0.7486, 0.7499, 0.0835], ["Ge", 0.1254, 0.3803, 0.0379], ["Ge", 0.3749, 0.1266, 0.0399], ["Ge", 0.1289, 0.8877, 0.0364], ["Ge", 0.365, 0.6175, 0.0393], ["Ge", 0.6366, 0.384, 0.0411], ["Ge", 0.8628, 0.1148, 0.0399], ["Ge", 0.6083, 0.8512, 0.0396], ["Ge", 0.886, 0.6262, 0.0461], ["Ge", 0.9719, 0.2651, 0.0041], ["Ge", 0.2628, 0.0095, 0.9905], ["Ge", 0.986, 0.7645, 0.0015], ["Ge", 0.2155, 0.5294, 0.9913], ["Ge", 0.5308, 0.2307, 0.0052], ["Ge", 0.7373, 0.9727, 0.001], ["Ge", 0.5146, 0.6924, 0.9902], ["Ge", 0.7857, 0.4971, 0.0], ["O", 0.4834, 0.6488, 0.8647], ["O", 0.8941, 0.911, 0.9008], ["O", 0.2288, 0.735, 0.5748], ["Ti", 0.2096, 0.6214, 0.8038], ["O", 0.6777, 0.774, 0.6744], ["Hf", 0.7493, 0.0519, 0.481], ["O", 0.4774, 0.8199, 0.6048], ["Ti", 0.7668, 0.7891, 0.7675], ["O", 0.9881, 0.0151, 0.7468], ["O", 0.8605, 0.7499, 0.7226], ["Ti", 0.6984, 0.2397, 0.822], ["O", 0.3786, 0.8554, 0.4391], ["Ti", 0.4517, 0.5067, 0.8479], ["O", 0.8769, 0.1409, 0.5906], ["O", 0.5394, 0.8786, 0.8084], ["O", 0.906, 0.1853, 0.4944], ["O", 0.2195, 0.0967, 0.9477], ["Hf", 0.7372, 0.3526, 0.7203], ["O", 0.6312, 0.738, 0.953], ["O", 0.3964, 0.4231, 0.8909], ["O", 0.4346, 0.5947, 0.7035], ["O", 0.4217, 0.7018, 0.9447], ["O", 0.8263, 0.5049, 0.7512], ["O", 0.994, 0.2112, 0.9546], ["Ti", 0.479, 0.4477, 0.9425], ["Ti", 0.8702, 0.0171, 0.866], ["Hf", 0.4957, 0.1927, 0.7546], ["Hf", 0.2156, 0.4682, 0.8982], ["Ti", 0.2886, 0.6964, 0.7123], ["Hf", 0.6371, 0.7588, 0.6118], ["O", 0.9395, 0.1535, 0.8884], ["O", 0.2417, 0.9406, 0.6199], ["Ti", 0.4231, 0.4895, 0.7469], ["O", 0.5948, 0.9746, 0.4648], ["O", 0.0542, 0.5662, 0.7938], ["O", 0.3823, 0.4768, 0.4482], ["O", 0.0826, 0.1466, 0.4385], ["Ti", 0.8764, 0.0125, 0.7825], ["Hf", 0.8048, 0.7804, 0.933], ["O", 0.0052, 0.9349, 0.6013], ["O", 0.8751, 0.5495, 0.6138], ["O", 0.4772, 0.1052, 0.9133], ["O", 0.2784, 0.7611, 0.8133], ["O", 0.185, 0.9358, 0.7796], ["O", 0.8829, 0.982, 0.4488], ["O", 0.712, 0.9558, 0.9483], ["O", 0.1589, 0.2992, 0.8974], ["O", 0.3108, 0.4657, 0.9547], ["O", 0.7239, 0.3383, 0.7809], ["O", 0.1228, 0.7352, 0.7323], ["Ti", 0.1058, 0.1621, 0.9117], ["Ti", 0.9189, 0.1866, 0.6467], ["O", 0.6003, 0.4231, 0.8376], ["Hf", 0.3763, 0.9084, 0.7854], ["Ti", 0.9402, 0.4472, 0.579], ["Hf", 0.613, 0.6115, 0.6892], ["O", 0.5402, 0.5348, 0.9834], ["O", 0.9973, 0.8853, 0.6787], ["O", 0.0492, 0.4783, 0.4608], ["O", 0.7257, 0.7246, 0.5608], ["Hf", 0.1548, 0.9056, 0.8388], ["O", 0.7507, 0.2916, 0.8707], ["Ti", 0.537, 0.7435, 0.9049], ["Ti", 0.8381, 0.2272, 0.5426], ["O", 0.7126, 0.142, 0.531], ["Hf", 0.6795, 0.5192, 0.7885], ["O", 0.8667, 0.4276, 0.9086], ["O", 0.1959, 0.3175, 0.4659], ["O", 0.2076, 0.6505, 0.4403], ["O", 0.1945, 0.9714, 0.6958], ["O", 0.2198, 0.8618, 0.8974], ["Ti", 0.6251, 0.0878, 0.9296], ["Ti", 0.6336, 0.9071, 0.8487], ["O", 0.0829, 0.5282, 0.5771], ["O", 0.834, 0.0694, 0.6672], ["O", 0.9592, 0.3476, 0.6204], ["O", 0.5604, 0.1763, 0.8085], ["O", 0.7902, 0.5413, 0.8358], ["O", 0.6845, 0.7839, 0.8815], ["Ti", 0.1068, 0.907, 0.7313], ["O", 0.0703, 0.7459, 0.841], ["Ti", 0.2281, 0.5089, 0.4656], ["Hf", 0.8212, 0.8961, 0.6832], ["O", 0.9868, 0.7236, 0.9503], ["O", 0.4852, 0.5423, 0.7927], ["Ti", 0.9606, 0.6354, 0.8415], ["O", 0.601, 0.6167, 0.4388], ["Ti", 0.1074, 0.9745, 0.6473], ["O", 0.2246, 0.5611, 0.5136], ["O", 0.8924, 0.3497, 0.4346], ["O", 0.731, 0.2102, 0.9391], ["Ti", 0.317, 0.8027, 0.6137], ["Ti", 0.9638, 0.5632, 0.9252], ["Hf", 0.9657, 0.6174, 0.7432], ["O", 0.4134, 0.0469, 0.7529], ["O", 0.6962, 0.0446, 0.8748], ["O", 0.7421, 0.4853, 0.6777], ["O", 0.7697, 0.9414, 0.7421], ["O", 0.3947, 0.3341, 0.7499], ["O", 0.6548, 0.6811, 0.7593], ["O", 0.1611, 0.0625, 0.8747], ["O", 0.8205, 0.1408, 0.808], ["Ti", 0.8617, 0.2687, 0.9209], ["Ti", 0.8294, 0.7637, 0.5233], ["O", 0.772, 0.8918, 0.6209], ["Ti", 0.022, 0.3048, 0.4812], ["O", 0.4897, 0.8876, 0.89], ["O", 0.2402, 0.6406, 0.9037], ["O", 0.9948, 0.536, 0.6919], ["O", 0.5951, 0.4676, 0.7325], ["Ti", 0.7243, 0.4551, 0.8769], ["O", 0.9777, 0.7037, 0.5311], ["O", 0.5857, 0.6082, 0.6334], ["O", 0.3414, 0.912, 0.9592], ["O", 0.5004, 0.3025, 0.9597], ["O", 0.0469, 0.529, 0.8759], ["O", 0.0646, 0.1306, 0.6494], ["O", 0.2785, 0.513, 0.8372], ["O", 0.0183, 0.3461, 0.5294], ["O", 0.7044, 0.1829, 0.4468], ["O", 0.2753, 0.571, 0.7553], ["O", 0.3302, 0.9763, 0.8398], ["Ti", 0.1263, 0.6451, 0.5475], ["O", 0.6259, 0.2197, 0.7177], ["O", 0.8137, 0.5891, 0.9582], ["O", 0.8684, 0.3694, 0.9834], ["O", 0.1951, 0.688, 0.9822], ["O", 0.2819, 0.7287, 0.6597], ["O", 0.8083, 0.3784, 0.5546], ["O", 0.8831, 0.6708, 0.8896], ["Ti", 0.8971, 0.4635, 0.6589], ["Hf", 0.3356, 0.0015, 0.8996], ["O", 0.5999, 0.0988, 0.9871], ["O", 0.3659, 0.8053, 0.736], ["O", 0.8362, 0.9273, 0.5331], ["O", 0.7754, 0.7485, 0.4726], ["O", 0.983, 0.9781, 0.8262], ["O", 0.8809, 0.711, 0.7944], ["O", 0.8523, 0.8498, 0.9891], ["Ti", 0.2607, 0.7534, 0.937], ["O", 0.8743, 0.3028, 0.6859], ["Ti", 0.8665, 0.9737, 0.5858], ["O", 0.0936, 0.4986, 0.9505], ["O", 0.7724, 0.9087, 0.8172], ["O", 0.6111, 0.4997, 0.9105]]}, "definitions": "The barrier for holes is the channel's valence edge less the insulator's, and that for electrons is the insulator's conduction edge less the channel's. By our own rule, the glass's valence edge passes over one filled level for every 20 anions, which in oxides usually puts it 0.2 to 0.7 eV under the highest, and with nitrogen can put it further. Its conduction edge passes over up to as many empty levels that are spread over fewer than ten atoms.", "run_times": ["r²SCAN and HSE06 on the channel's crystal in our DFT code (8 atoms): 44 s on 16 vCPUs (Intel Xeon).", "melt, quench and vibrations of the glass with PET-MAD, 6 runs (102 atoms): 1,561 to 2,541 s each on 4 vCPUs (AMD EPYC).", "r²SCAN relaxation of the glass in our DFT code, 6 runs (102 atoms): 176 to 588 s each on 16 vCPUs (AMD EPYC).", "levels of the glass in our DFT code, once with HSE06 and twice with dielectric-dependent PBE0, 6 runs (102 atoms): 340 to 670 s each on 16 vCPUs (AMD EPYC).", "melt and quench of the insulator on the channel with PET-MAD, 10 runs (233 atoms): 431 to 1,116 s each on 16 vCPUs (AMD EPYC, Intel Xeon).", "r²SCAN relaxation of the stack in our DFT code, 10 runs (233 atoms): 306 to 516 s each on 16 vCPUs (AMD EPYC, Intel Xeon)."]}